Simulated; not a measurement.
{"step": "cyclo[CH2CHCHCHCHCHCHCH]* → cyclo[CCHCH2CHCHCHCHCH]* + H*", "face": "θ-CuAl₂(001)", "about": "Part of a network of reactions for the thermal atomic layer deposition of CuAl2 on itself. The slab was cut from the crystal at rev-vdW-DF2's lattice (a = 6.044, c = 4.870 Å), and is 7.1 Å thick, with its lowest 55% of atoms held and Al outermost. In rev-vdW-DF2 it had the lowest surface energy of 29 endings of 9 low-index faces that aren't polar, each in its smallest cell, at chemical potentials midway between those of the film's equilibria with its two neighbouring solids. In rev-vdW-DF2's tests of this slab with Cl, CO and an adatom, a finer k-mesh than the energies' moved an energy of adsorption by up to 0.07 eV (5.8%), a wider cell (where the site was the same) by 0.02 eV (1.8%), and more held layers by 0.10 eV (8.0%), where the percentages are of those energies' mean size. The film is taken to be this form of the crystal, though it may grow in another, or be amorphous.", "method": "Plane-wave PAW DFT in our DFT code. rev-vdW-DF2 made the structures and vibrations, from starts that learned potentials proposed, and r²SCAN+rVV10, optB88-vdW and RPBE are single points on those structures. optB88-vdW is close kin to rev-vdW-DF2, so their agreement shows little, and RPBE has no dispersion, so it binds large fragments too weakly. A star marks what is adsorbed. Each fragment is alone in its cell on a clean face, where a film that grows is crowded and rough. Energies are electronic, with no zero-point energy unless they say so. The slab is Al64Cu24, with its lowest 48 atoms held, in a cell of 1.46 nm² by 25 Å, with a dipole correction. Its k-mesh is 3×3 for structures and 3×3 for energies, which are extrapolated from a Gaussian smearing of 0.2 eV. Each energy had a search for lower electronic states. rev-vdW-DF2's also tested for a magnet, and the other methods have spin only where it found one. Wavenumbers are with the slab held still, so by the reduced mass the stretch of a bond to one of its atoms is too low, by up to about half where that atom is much the lighter. Reactants and products are each at their lowest found, and apart, from runs that aren't among those timed here. Atoms count as bonded within 1.22 times the sum of their covalent radii plus 0.1 Å, and hollows of different stacking aren't told apart.", "search": "The learned potential PET-MAD began 18 scans and 40 guesses with the bonds half made, and refined the lowest, which it also tried at 24 other places. Another learned potential climbed from 32 copies of the lowest tops. DFT tried 4 of the lowest paths, and a lower one may exist. Moves between sites and conformers are taken to be faster than the step. One calculator jumped between all these structures, which is the likely cause of any warning on its trajectory's energy.", "known_errors": ["Against 15 barriers of small molecules on Ru, Rh, Ir and NiAl, derived from measurements (three are those of functionals that match molecular beams, one of them RPBE), the mean absolute error was 0.41 eV (46% of the mean size) in rev-vdW-DF2, 0.50 (55%) in r²SCAN+rVV10, 0.35 (39%) in optB88-vdW and 0.16 (18%) in RPBE. On average rev-vdW-DF2 put the 7 from the gas 0.56 eV (77%) too low, the 5 splittings on the surface 0.29 eV (31%) too low and the 3 recombinations 0.28 eV (22%) too high. In rev-vdW-DF2, 29 differences between them of over 0.2 eV (0.87 on average) were 58% off, and 86% had the right sign. So rev-vdW-DF2 missed our pass mark (0.2 eV and 25%, with differences under 50% off and 85% right in sign). RPBE met it. Trends between faces are barely tested. No measured case had a halogen, a precursor or a large ligand, or was on Mo or a silicide.", "A random 162 steps were searched again on PET-MAD alone, about three times as hard and from another seed. In rev-vdW-DF2 its top was over 0.1 eV lower (about 14% of a typical barrier) in 24, and that much higher in 11. Only 10 of the lower ones were converged saddles that lead to the products, and those were at most 0.5 eV lower.", "As a test of the program alone, VASP made r²SCAN+rVV10 single points on the same structures for 1099 steps of smaller fragments without spin. Its barriers differed from our DFT code's by a mean 0.004 eV (0.6% of their mean size), and by at most 0.03."], "outcome": "The top is a saddle that was converged on DFT's forces, with a negative curvature along its mode. DFT relaxations from its two sides gave the structures before and after it. Those could stop at 0.05 eV/Å, so either may be a shelf and no true minimum.", "top_above_the_reactants_eV": {"rev-vdW-DF2": 1.63, "r²SCAN+rVV10": 1.63, "optB88-vdW": 1.63, "RPBE": 1.72, "range": "0.09 eV, 5% of their mean size (0.00 eV without RPBE)"}, "reaction_energy_eV": {"rev-vdW-DF2": 0.45, "r²SCAN+rVV10": 0.58, "optB88-vdW": 0.35, "RPBE": 0.46, "range": "0.23 eV, 50% of their mean size (0.23 eV without RPBE)", "signs": "agree"}, "rates": {"about": "By transition-state theory, at kT/h over the highest in free energy of the top and the two sides, with no tunnelling, diffusion or count of equivalent paths. Where two fragments meet, a constant is per site, and is to be multiplied by both coverages. The adsorbate's atoms vibrate harmonically on a rigid slab, with imaginary modes and those under 50 cm⁻¹ raised to that, which understates the entropy of what is loosely bound.", "°C": [200, 300, 400], "forward": {"rev-vdW-DF2_zero_point_change_to_the_top_eV": -0.24, "rev-vdW-DF2_prefactor_over_the_top_at_300_°C_per_s": "3.1e+12", "log10_rate_constant_per_s": {"rev-vdW-DF2": [-2.4, 0.3, 2.1], "r²SCAN+rVV10": [-2.4, 0.3, 2.2], "optB88-vdW": [-2.4, 0.2, 2.1], "RPBE": [-3.4, -0.6, 1.4], "range": [1.0, 0.9, 0.8], "range_without_RPBE": [0.0, 0.1, 0.1]}}, "backward": {"rev-vdW-DF2_zero_point_change_to_the_top_eV": -0.05, "rev-vdW-DF2_prefactor_over_the_top_at_300_°C_per_s": "1.9e+12", "log10_rate_constant_per_s": {"rev-vdW-DF2": [0.2, 2.4, 3.8], "r²SCAN+rVV10": [1.7, 3.6, 4.9], "optB88-vdW": [-0.8, 1.5, 3.1], "RPBE": [-0.6, 1.7, 3.3], "range": [2.5, 2.1, 1.8], "range_without_RPBE": [2.5, 2.1, 1.8]}}}, "in_rev-vdW-DF2": {"apart": {"cyclo[CH2CHCHCHCHCHCHCH]*": "C to 1 Al (×3)", "cyclo[CCHCH2CHCHCHCHCH]*": "C to 2 Al; C to 1 Al (×2)", "H*": "H to 1 Al"}, "along_the_path": {"before": {"eV_against_the_top_on_the_structures_mesh": -1.06, "parting_C14–H15_Å": 1.13, "bonded": "C to 1 Al (×4); H to 1 Al"}, "top": {"eV_against_the_top_on_the_structures_mesh": 0.0, "parting_C14–H15_Å": 1.47, "bonded": "C to 1 Al (×4); H to 2 Al"}, "after": {"eV_against_the_top_on_the_structures_mesh": -0.47, "parting_C14–H15_Å": 2.5, "bonded": "C to 1 Al (×4); H to 1 Al and 1 Cu"}}, "at_the_top": {"bonds_to_the_slab_Å": {"C5–Al(s)": [2.06], "C7–Al(s)": [2.07], "C12–Al(s)": [2.02], "C14–Al(s)": [2.06], "H15–Al(s)": [1.95, 1.98]}, "own_bonds_Å": {"C1–C3": 1.37, "C3–C5": 1.47, "C5–C7": 1.55, "C7–C9": 1.52, "C9–C12": 1.53, "C12–C14": 1.51, "C1–C16": 1.43, "C14–C16": 1.4}, "bader_charge_e": -2.74, "bader_charges_e": {"C1": -0.03, "C3": -0.03, "C5": -0.53, "C7": -0.58, "C9": 0.05, "C12": -0.6, "C14": -0.62, "C16": -0.04}, "work_function_eV": {"clean": 4.06, "with_it": 4.04}, "largest_move_of_a_slab_atom_Å": 0.96, "wavenumbers_cm-1": "933i 97 120 158 163 208 281 299 320 333 387 461 468 501 629 657 686 760 783 811 833 845 887 905 919 951 955 1002 1037 1048 1057 1103 1158 1199 1225 1258 1287 1290 1314 1387 1422 1445 1517 2831 2854 2874 2898 2914 2960 3004 3046", "structure_Å": "C1 0.00 0.00 3.80; H2 -0.65 0.02 4.69; C3 0.63 -1.19 3.54; H4 0.40 -2.00 4.24; C5 1.44 -1.57 2.37; H6 1.48 -2.67 2.31; C7 2.90 -1.05 2.29; H8 3.51 -1.66 2.99; C9 3.00 0.41 2.71; H10 2.68 0.52 3.76; H11 4.06 0.72 2.69; C12 2.22 1.38 1.83; H13 2.53 2.41 2.10; C14 0.71 1.45 1.84; H15 0.12 0.72 0.70; C16 -0.13 1.10 2.90; H17 -1.10 1.60 2.96; Al(s) 0.61 -1.16 0.52; Al(s) 3.75 -1.49 0.46; Al(s) 2.94 1.44 -0.06; Al(s) 0.04 2.66 0.31"}}, "notes_on_the_results": {"doubts": ["The top moves an atom of the slab by 0.96 Å, so it doesn't simply lie on the face as that was cut."]}, "run_times": ["a search for a fragment's poses with the learned potential PET-MAD (105 atoms): 755 s on 16 vCPUs (AMD EPYC).", "a search for a step's saddles with the learned potential PET-MAD (105 atoms): 722 s on 16 vCPUs (Intel Xeon).", "rev-vdW-DF2 search for a saddle and its ends in our DFT code, with the learned potential PET-MAD choosing the steps, 2 runs (105 atoms): 1,320 to 1,337 s each on 16 vCPUs (AMD EPYC, Intel Xeon).", "rev-vdW-DF2 relaxation of a slab in our DFT code (88 atoms): 45 s on 16 vCPUs (AMD EPYC).", "rev-vdW-DF2 single point on a slab in our DFT code, with a search for lower electronic states, 3 runs (88 to 105 atoms): 29 to 860 s each on 16 vCPUs (AMD EPYC, Intel Xeon).", "r²SCAN+rVV10 single point on a slab in our DFT code, with a search for lower electronic states, 2 runs (88 to 105 atoms): 112 to 126 s each on 16 vCPUs (AMD EPYC).", "optB88-vdW single point on a slab in our DFT code, with a search for lower electronic states, 2 runs (88 to 105 atoms): 32 to 64 s each on 16 vCPUs (AMD EPYC).", "RPBE single point on a slab in our DFT code, with a search for lower electronic states, 2 runs (88 to 105 atoms): 34 to 35 s each on 16 vCPUs (AMD EPYC).", "searches for saddles and their ends with a learned potential, and not DFT (105 atoms): 7 s on one shared H100.", "rev-vdW-DF2 force constants of an adsorbate by finite differences in our DFT code, 3 runs (105 atoms): 1,821 to 3,065 s each on 16 vCPUs (Intel Xeon)."]}